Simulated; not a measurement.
{"formula": "ZrSe3", "space_group": "P2_1/m", "property": "point defect", "of": {"defect": "As on Se's site", "site": ["Se", "2e", 0.6141, 0.25, 0.8326]}, "method": {"name": "HSE06 supercell at one k-point, with the atoms held where r²SCAN+rVV10 left them after a search in PBEsol, and corrected for its size", "program": "VASP 6.6.1, with our DFT code for the band gap and the permittivities, and pydefect 0.10.1 for the correction", "known_error": "Only two deep acceptors' levels were checked, which were 0.06 and 0.13 eV deeper than measured."}, "notes": ["Charges from +3 to −1 were calculated, in a supercell of 48 atoms whose images lie 10.3 Å apart. There, at one mean-value k-point, away from Γ, VASP relaxed 17 defect structures with PBEsol, and then, with r²SCAN+rVV10, the best at each charge that the defect held. A relaxation stops, often at its first step in the second functional, once it is predicted to gain under 4 meV more in the first or 8 meV in the second, and that gain is counted. One that runs out of steps may have up to 50 meV left. The size correction (after Kumagai and Oba) uses a static permittivity of 6.9 to 17.4 by axis. Of three sites it is on the one that is lowest at a charge of −1, by 0.01 and 0.73 eV in PBEsol. Its other charges were started only there, and on another site its levels may differ.", "Only the nearest neighbours are listed, so longer bonds may be left out."], "caution": "The crystal's structure or ground state is in some doubt; see the notes after the results.", "structure": {"cell": {"a": 5.438, "b": 3.762, "c": 9.494, "beta": 97.56}, "sites": [["Zr", "2e", 0.2144, 0.25, 0.3435], ["Se", "2e", 0.0446, 0.25, 0.8267], ["Se", "2e", 0.6141, 0.25, 0.8326], ["Se", "2e", 0.737, 0.25, 0.4456]], "relaxed_in": "r²SCAN+rVV10", "starting_structure": "a measured one from the Crystallography Open Database"}, "values": {"host_band_gap_eV": 1.04, "stable_charges": [1, 0, -1], "transition_levels": [{"charges": "+1/0", "above_valence_band_eV": 0.12, "below_conduction_band_eV": 0.92}, {"charges": "0/-1", "above_valence_band_eV": 0.55, "below_conduction_band_eV": 0.49}]}, "ground_state": {"method": "r²SCAN+rVV10", "program": "our DFT code", "energy_above_hull_meV_per_atom": 0, "magnetic_order": "none"}, "notes_on_the_results": {"notes": ["VASP then ran HSE06 on five of the defect's structures and on the perfect cell, with the atoms held. Those are the states that were stable in r²SCAN or might become so, and the hybrid hasn't tested any other charge. The valence-band top is the perfect cell's highest level, moved by r²SCAN's step from its k-point to the true top, and the gap of 1.0 eV is HSE06's by our DFT code.", "As the Fermi level rises through the gap, the defect's charge goes from +1 to 0, then −1. (+1/0) lies 0.12 eV above the valence-band top and 0.92 eV below the conduction-band bottom. (0/−1) lies 0.55 eV above the valence-band top and 0.49 eV below the conduction-band bottom.", "Counting from the valence-band top, the study from r²SCAN+rVV10's energies, in the same gap, has (+1/0) at 0.04 eV; (0/−1) at 0.50 eV.", "At a charge of −1, it has 1 Se at 2.44 Å and 2 Zr at 2.72 Å, where Se had 1 Se at 2.35 Å and 2 Zr at 2.76 Å. At a charge of 0, with one unpaired electron and 48% of the atoms' spin on one As, it has 1 Se at 2.39 Å and 2 Zr at 2.79 Å, where Se had 1 Se at 2.35 Å and 2 Zr at 2.76 Å. At a charge of +1, it has 2 Se at 2.38 to 2.61 Å and 1 Zr at 2.88 Å, where Se had 1 Se at 2.35 Å and 2 Zr at 2.76 Å, and lies 0.6 Å off the site, and one Se atom has moved 0.8 Å towards the defect's site.", "The remaining notes are on the crystal's structure and ground state.", "At its size, the gap in r²SCAN+rVV10 is typically 20 to 40% too narrow, by our tests, and can be under half the real one."]}, "run_times": {"this_property": ["Our DFT code, r²SCAN single point, 2 runs (8 atoms): 15 s (48 k-points) and 20 s (210 k-points) on 4 vCPUs (Intel Xeon).", "Our DFT code, r²SCAN single point with band energies (8 atoms, 120 k-points, bands at 191 k-points): 21 s on 16 vCPUs (Intel Xeon).", "Our DFT code, r²SCAN single point with band energies, 4 runs (8 atoms, 120 k-points): from 7 s (bands at 4 k-points) to 17 s (bands at 29 k-points) on 4 vCPUs, summing to 49 s.", "Our DFT code, HSE06 single point with band energies (8 atoms, 80 k-points, bands at 4 k-points): 56 s on 16 vCPUs (AMD EPYC).", "Our DFT code, r²SCAN DFPT Γ-point phonons, permittivity and Born charges with their ground state (8 atoms, 120 k-points, 480-point k-mesh for the density and further k-points of its own for the field's response): 7.6 min on 16 vCPUs (Intel Xeon).", "pydefect, finite-size charge corrections, 22 runs: 2 to 4 s each on 4 vCPUs, summing to 55 s.", "Its runs, timed or not, include those on the perfect crystal, and the semilocal search for the defect's structures."]}}